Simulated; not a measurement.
{"formula": "Tl3Bi2ScS6", "space_group": "C2/m", "property": "refractive index and optical absorption", "method": {"name": "r²SCAN+rVV10 by independent particles, moved to HSE06's gap, without excitons, local fields, phonons or spin–orbit coupling", "program": "dft", "known_error": "In our tests on 54 crystals with direct gaps over 1.2 eV, it missed the refractive index measured below the gap by 3% on average, while Abbe numbers were about a quarter too high, and absorption near the edge was often only half the measured."}, "notes": ["If p, d or f levels of Tl and Bi form a band edge, spin–orbit coupling mixes them, which can brighten a weak or forbidden transition, though not one that parity forbids, and can shrink the spread between polarisations.", "The onsets share the error of HSE06's gap. In our tests on 56 compounds of Tl, Pb or Bi, HSE06 without spin–orbit coupling missed the measured gap by 0.5 eV on average, and was usually too wide.", "Coordinates of k are in the reciprocal axes of the conventional cell.", "The remaining notes are on the crystal's structure and ground state.", "Without spin–orbit coupling, the gap in r²SCAN+rVV10 of a compound of Pb, Bi or Po can be far wider than the real one, as it is in PbTe and Bi₂Te₃.", "With spin–orbit coupling a gap in r²SCAN+rVV10 is usually too narrow, so it needn't be nearer the real one than the gap without."], "caution": "Some of these results are doubtful; see the notes after them.", "values": {"refractive_index_at_long_wavelengths": 3.24, "electronic_permittivity": 10.5, "refractive_index_at_589_nm": 3.9, "refractive_index_at_589_nm_by_polarisation": {"perpendicular to the ab plane": 3.88, "along b": 3.91, "along a": 3.92}, "birefringence_at_long_wavelengths": 0.024, "birefringence_at_589_nm": 0.041, "abbe_number": null, "onset_of_direct_absorption_at_1_per_μm_eV": 2.15, "onset_above_band_gap_eV": 0.78, "onset_of_direct_absorption_at_10_per_μm_eV": 2.56, "direct_absorption_at_589_nm_per_μm": 0.32, "efficiency_of_an_ideal_solar_cell_0.5_μm_thick_by_direct_absorption_percent": 11.4}, "structure": {"cell": {"a": 6.933, "b": 11.977, "c": 7.717, "beta": 107.32}, "sites": [["Tl", "2a", 0, 0, 0], ["Tl", "4g", 0, 0.3299, 0], ["Bi", "4h", 0, 0.1666, 0.5], ["Sc", "2d", 0, 0.5, 0.5], ["S", "4i", 0.2568, 0, 0.7062], ["S", "8j", 0.2227, 0.3439, 0.7012]], "relaxed_in": "r²SCAN+rVV10", "starting_structure": "a calculated one from the Alexandria database"}, "ground_state": {"method": "r²SCAN+rVV10", "program": "dft", "energy_above_hull_meV_per_atom": 4, "magnetic_order": "none"}, "notes_on_the_results": {"notes": ["Every transition is moved up by 0.32 eV, which makes the least direct gap 1.83 eV, as in HSE06. The band gap in HSE06 is 1.37 eV, and without phonons nothing is absorbed between the two.", "The transition across r²SCAN+rVV10's least direct gap, at the zone-boundary point k = (0, 1, 0), is forbidden or nearly so: its Kane energy 2|p|²/m is under 0.01 eV. The first transition at that point whose mean Kane energy is 1 eV or more lies 0.31 eV higher.", "Direct absorption that is under 1 per μm, but can still matter in a thick piece, begins at the least direct gap of 1.83 eV.", "Some polarisation reaches 1 per μm at 2.13 eV, and at 2.23 eV all of them do, a spread of 0.10 eV. The first polarisation lies along b and the last nearly perpendicular to the ab plane, 90° apart.", "Up to 9 eV, the mean ε₂, smoothed by 0.1 eV, has a peak of 24 at 3.5 eV.", "Light of 589 nm lies above the direct gap, so the index there is the real part of a complex one, which we haven't tested and which can change fast with the wavelength. The mean index rises by 0.6808 from 656 to 486 nm, for an Abbe number of 4.3, which doesn't count, since the crystal absorbs at or near those wavelengths.", "Sunlight (AM1.5G) offers 34.1 mA/cm² above the band gap of 1.37 eV, of which a film 500 nm thick on a mirror, with no reflection at its front, absorbs 11.9 by direct transitions. With only the radiative loss of a perfect absorber with that gap, a film's efficiency would be 11.4%. With so indirect a gap a real film also absorbs with a phonon's help, as silicon does, and could be far more efficient.", "Spin–orbit coupling, which is left out, narrows the least direct gap by 0.36 eV, and may move the onsets by as much. The absorption at 589 nm could then be much stronger. A solar cell's efficiency could be far from this one."]}, "run_times": {"this_property": ["HSE06 single point with band energies (12 atoms, 48 k-points, bands at 2 k-points): 45 s on 16 vCPUs (Intel Xeon).", "r²SCAN+rVV10 single point with independent-particle optics (12 atoms, 63 k-points, 119 bands, k·p interpolation between the k-points): 1.9 min on 4 vCPUs (Intel Xeon).", "r²SCAN+rVV10 single point with independent-particle optics (12 atoms, 63 k-points, 1 k-point for the optics, 27 empty bands): 62 s on 4 vCPUs (Intel Xeon).", "Together these used 24 vCPU-minutes."]}}